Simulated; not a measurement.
{"formula": "LiI", "space_group": "P6_3mc", "property": "relaxed structure and formation energy", "method": {"name": "r²SCAN+rVV10", "program": "our DFT code", "known_error": "On compounds with a large volume per atom in our tests, it missed measured formation enthalpies by 0.06 eV per atom and volumes by 1.7% on average. Its competing phases and elements may have used any of our builds. Put on one zero, their energies agreed within 0.13 meV per atom in nine of ten, but about one magnetic run in fifty ended in another state."}, "notes": ["A learned potential took the relaxation's first steps, and DFT finished it. No distortion of lower symmetry was looked for, except any that an order of spins or orbitals brings, so the crystal may be unstable against one.", "The values with spin–orbit coupling rest on a further run, with no atom moved. All the others leave it out. In our tests on six compounds, our DFT code and VASP differed by 0.01 eV per atom on average in the coupling's effect on the formation energy.", "The hull is built from a list of measured and predicted phases of these elements, in the same method. Most of those were relaxed by a learned potential and then loosely by DFT, which in a few left the potential's cell as it was.", "The formation energy is relative to bcc Li and solid I₂.", "The gap of a halide in r²SCAN+rVV10 is typically 25 to 35% too narrow, by our tests.", "With spin–orbit coupling a gap in r²SCAN+rVV10 is usually too narrow, so it needn't be nearer the real one than the gap without."], "structure": {"cell": {"a": 4.503, "c": 7.311}, "sites": [["Li", "2b", "1/3", "2/3", 0], ["I", "2b", "1/3", "2/3", 0.377]], "relaxed_in": "r²SCAN+rVV10", "before_relaxation": {"source": "a calculated one from the Materials Project", "space_group": "P6_3mc", "cell": {"a": 4.544, "c": 7.292}, "sites": [["Li", "2b", "1/3", "2/3", 0], ["I", "2b", "1/3", "2/3", 0.3813]]}}, "values": {"formation_energy_eV_per_atom": -1.365, "energy_above_hull_meV_per_atom": 0, "cohesive_energy_eV_per_atom": 2.9, "band_gap_eV": 5.03, "gap_is_direct": true, "least_direct_gap_eV": 5.03, "density_g_per_cm3": 3.46, "volume_Å3_per_atom": 32.1, "magnetic_order": "none", "formation_energy_with_spin_orbit_eV_per_atom": -1.349, "band_gap_with_spin_orbit_eV": 4.71, "least_direct_gap_with_spin_orbit_eV": 4.71, "dimensions_of_bonding": 3, "is_polar": true, "nearest_neighbours_Å": {"Li–I": 2.75}, "neighbours": {"Li": "4 I (3 at 2.75 and 1 at 2.76 Å) [LiI₄ tetrahedron]", "I": "4 Li (3 at 2.75 and 1 at 2.76 Å)"}, "lowest_mixture_of_other_formulas": [{"formula": "LiI3", "space_group": "R-3m", "share_of_atoms": 0.667, "formation_energy_eV_per_atom": -0.641, "structure_is_from": "OQMD"}, {"formula": "Li", "share_of_atoms": 0.333}], "energy_above_that_mixture_meV_per_atom": -937}, "measured": ["The measured optical gap is 6.12 eV, the lowest exciton, at an unstated temperature, taken here to be of the form with space group P6_3mc (quoted on the web site homepages.ucl.ac.uk).", "Measured on LiI (Fm-3m): cohesive energy 130 kcal/mol (heat of vaporization).", "Measured on LiI (NaCl structure, Fm-3m): cohesive energy 2.77 eV per atom.", "Measured on LiI (Fm-3m): cohesive energy 2.8 eV per atom (from formation heats).", "Measured on LiI (NaCl structure, Fm-3m): density 4.115 g/cm³.", "Measured on LiI (Fm-3m): density 4.08 g/cm³ (298 K, Eu-activated).", "Measured on LiI (cubic, Fm-3m): formation enthalpy -270.3 kJ/mol (298 K).", "Measured on LiI (NaCl type, Fm-3m): formation enthalpy -1.4 eV/atom (298 K).", "Measured on LiI (Fm-3m): volume 27.00 Å³/atom (diffraction)."], "notes_on_the_results": {"notes": ["Through its 4 I, Li shares corners with 12 Li (Li–I–Li 109 to 110°).", "Another structure of this formula, a measured one (COD 9008669) in space group Fm-3m, lies 1 meV per atom below the crystal, which counts as a tie, and its volume is about 17% smaller.", "The relaxed crystal is itself among the listed phases, one from the Materials Project, and the Materials Project or the COD lists a sample in its space group.", "No moments survive from a start with parallel spins.", "The band gap is direct, at Γ."]}, "run_times": {"relaxation_and_ground_state": ["Our DFT code, r²SCAN+rVV10 single point, 3 runs (4 atoms): from 3 s (75 k-points) to 5 s (320 k-points) on 4 vCPUs, summing to 13 s.", "Our DFT code, r²SCAN+rVV10 relaxation (4 atoms, 75 k-points, 5 steps): 6 s on 4 vCPUs (AMD EPYC).", "Our DFT code, r²SCAN+rVV10 single point with band energies, 2 runs (4 atoms, 100 k-points): 5 s (bands at 60 k-points) and 5 s (bands at 3 k-points) on 4 vCPUs (AMD EPYC).", "Our DFT code, r²SCAN+rVV10+SOC single point with band energies (4 atoms, 75 k-points, bands at 9 k-points): 4 s on 16 vCPUs (AMD EPYC).", "Our DFT code, r²SCAN+rVV10+SOC single point with band energies (4 atoms, 75 k-points, with a search for the band edges over many further k-points): 3 s on one H100 GPU.", "Together these used 3.0 vCPU-minutes and 3 s of an H100."]}}